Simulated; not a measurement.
{"formula": "PuRuB4", "space_group": "Cmmm", "property": "altermagnetism and spin splitting", "method": {"name": "r²SCAN", "program": "dft", "known_error": "Its classing of a given order agreed with a second analysis for all 137 antiferromagnets in our tests, so it is as sure as the calculated order and structure."}, "notes": ["These values belong to the calculated collinear order, which may well not be the real one, and another order would have others.", "The values leave out spin–orbit coupling.", "The remaining notes are on the crystal's structure and ground state.", "A partly filled 5f shell has several states in r²SCAN, and a calculation can end in one that is up to 0.1 eV per atom above the lowest, with another gap and another ranking of the magnetic orders. In our tests, r²SCAN's volumes for metals with moments on plutonium ran from 6% too small to 10% too large.", "The moments on plutonium are the spins alone, without the orbital moment, which opposes the spin and is usually as large or larger. The real moments on plutonium, and their order, may be quite different, and in many such metals they vanish. With five 5f electrons plutonium's real moment is about 1 μB at most, and with six it is zero, so a larger spin here doesn't mean a larger real moment.", "DFT can miss strong correlation in the 5f bands of plutonium, so the real states at the Fermi level may be quite different.", "r²SCAN can give a metal moments that are too large, or that the real one lacks, and can choose the wrong order."], "values": {"is_altermagnet": false, "largest_spin_moment_within_a_sphere_μB": 4.27}, "structure": {"cell": {"a": 7.376, "b": 9.43, "c": 3.539}, "sites": [["Pu", "4i", 0, 0.1994, 0], ["Ru", "4g", 0.3161, 0, 0], ["B", "4h", 0.1248, 0, 0.5], ["B", "4j", 0, 0.4084, 0.5], ["B", "8q", 0.2211, 0.3423, 0.5]], "relaxed_in": "r²SCAN", "starting_structure": "a calculated one from the Materials Project"}, "ground_state": {"method": "r²SCAN", "program": "dft", "energy_above_hull_meV_per_atom": 0, "magnetic_order": "antiferromagnetic"}, "notes_on_the_results": {"notes": ["In the calculated order, spins are opposed in all of the Pu–Pu pairs at 3.54 Å and in all at 3.76 Å. The real crystal's pattern can be another.", "It isn't an altermagnet, since a translation takes one spin's atoms to the other's, which makes the two spins' bands the same at every k-point. None of the orders that were searched is one."]}}